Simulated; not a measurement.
{"formula": "CaZrSi2O7", "space_group": "C2", "property": "surface energy and band edges", "of": {"face": "(1 1 0)", "terminations": ["O, with O at 0.16 Å and Zr at 0.32 Å beneath it as cut", "O, with O at 0.19 Å and Ca at 0.63 Å beneath it as cut"]}, "method": {"name": "r²SCAN on a slab", "program": "dft"}, "notes": ["The cut breaks 7.8 Ca–O (2.29 to 2.62 Å) and 7.8 Zr–O (2.08 to 2.14 Å) bonds per nm², for the two new faces together.", "The slab's two sides differ, so its energy and stress are their means, and any pair of numbers is in the order of the terminations.", "The slab is bare and stoichiometric. A learned potential (PET-OMat) chose its cut.", "The remaining notes are on the crystal's structure and ground state.", "The gap in r²SCAN is typically 20 to 30% too narrow, by our tests."], "caution": "Some of these results are doubtful; see the notes after them.", "structure": {"cell": {"a": 6.855, "b": 8.675, "c": 4.69, "beta": 101.52}, "sites": [["Ca", "2a", 0, 0, 0], ["Zr", "2a", 0, 0.6084, 0], ["Si", "4c", 0.2132, 0.2858, 0.4186], ["O", "2b", 0, 0.2338, 0.5], ["O", "4c", 0.1247, 0.7929, 0.2802], ["O", "4c", 0.1909, 0.4469, 0.2366], ["O", "4c", 0.235, 0.6464, 0.7872]], "relaxed_in": "r²SCAN", "starting_structure": "a measured one from the Crystallography Open Database", "slab": {"atoms": 33, "thickness_A": 15.9, "surface_cell": {"a": 4.69, "b": 5.53, "gamma": 82.9}}}, "values": {"mean_surface_energy_J_per_m2": null, "ionisation_energy_eV": null, "electron_affinity_eV": null}, "ground_state": {"method": "r²SCAN", "program": "dft", "energy_above_hull_meV_per_atom": 9, "magnetic_order": "none"}, "notes_on_the_results": {"notes": ["As cut, the slab has an electric field inside, from a polar cut or from charge that passes between its sides, and it wasn't relaxed. Another termination of this face needn't have one. Such a field tilts a slab's levels, and makes its energy depend on its thickness. So its figures are unreliable, and none is given as a value."], "on_the_method": {"known_error": "None applies, since it gives no value."}}, "run_times": {"this_property": ["The learned potential PET-OMat, first guess at the structure, which DFT may not use (11 atoms): 10 s on 4 vCPUs (AMD EPYC).", "The learned potential PET-OMat, screening and relaxations of candidate slabs, 6 runs (at most 128 atoms): from 1.8 min (1 face) to 14 min (14 faces) on 16 vCPUs, summing to 24 min.", "r²SCAN single point, 20 runs: from 10 s (66 atoms, 4 k-points, cell with vacuum) to 5.5 min (110 atoms, 40 k-points, cell with vacuum) on 16 vCPUs, summing to 24 min.", "r²SCAN single point, 3 runs: from 11 s (11 atoms, 90 k-points) to 26 s (22 atoms, 54 k-points) on 4 vCPUs (Intel Xeon), summing to 52 s.", "r²SCAN single point, 3 runs: from 14 s (11 atoms, 90 k-points) to 26 s (22 atoms, 60 k-points) on 4 vCPUs (Intel Xeon), summing to 55 s.", "r²SCAN relaxation in a fixed cell, 4 runs (6 k-points, cell with vacuum): from 34 s (66 atoms, 7 steps) to 2.5 min (110 atoms, 8 steps) on 16 vCPUs (Intel Xeon), summing to 5.8 min.", "r²SCAN single point with band energies, 2 runs (110 atoms, cell with vacuum): 2.9 min (9 k-points, bands at 16 k-points) and 5.0 min (6 k-points, bands at 17 k-points) on 16 vCPUs (Intel Xeon).", "r²SCAN single point with band energies, 2 runs (11 atoms, bands at 1 k-point): 10 s (36 k-points) and 11 s (54 k-points) on 4 vCPUs (Intel Xeon).", "HSE06 single point with band energies (11 atoms, 36 k-points, bands at 3 k-points): 7 s on 16 vCPUs (AMD EPYC).", "HSE06 single point (66 atoms, 4 k-points, cell with vacuum): 61 s on 16 vCPUs (AMD EPYC).", "Together these used 17 vCPU-hours.", "These runs were for 6 cuts of its faces together."]}}